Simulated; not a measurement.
{"molecule": "AsHMe2", "what": "How dimethylarsine ionises, takes up an electron and breaks into ions, in the gas", "formula": "C2H7As", "ligands": {"Me": "methyl"}, "about": "Each species is calculated as one molecule in vacuum, in its lowest form found. Molecules are chosen to fill series, and some have never been made.", "series": ["The ions of MHMe2, in the gas", "The ions of AsMe2X, in the gas", "The ions of AsHX2, in the gas", "The ions of AsH₃₋ₙMeₙ, in the gas", "The ions of AsHMeₙ, in the gas", "Ions by the loss of H from MHMe2, in the gas", "Ions by the loss of X from AsMe2X, in the gas", "Ions by the loss of H from AsHX2, in the gas", "Ions by the loss of H from AsH₃₋ₙMeₙ, in the gas", "Ions by the loss of H from AsHMeₙ, in the gas", "Ions by the loss of Me from MHMe2, in the gas", "Ions by the loss of Me from AsMe2X, in the gas", "Ions by the loss of X from AsHX2, in the gas", "Ions by the loss of Me from AsH₃₋ₙMeₙ, in the gas"], "method": {"program": "PySCF 2.15.1, with density fitting. Our own code converges most of its orbitals, by direct minimisation, moves the atoms, and does some of its sums in a faster order.", "structures": "Relaxed in ωB97X-D3(BJ) and def2-TZVP (def2-SVP on C and H past 12 atoms), with core potentials beyond Kr, and with diffuse s and p functions for an anion. Differences of its forces gave the harmonic vibrations. Hirshfeld's charges and spins rest on spherical, spin-restricted Hartree–Fock atoms in their ground configurations, with fractional fillings.", "search": "A neutral's shapes, conformers and spins were searched with the learned potential OrbMol-v2, and then with DFT. Each ion was relaxed in its likely spins, first in def2-SVP, from the neutral's structure, from forms that the potential proposed and, with up to 8 atoms, from stretched and bent ones. It's the lowest form that any start reached, even if its bonds changed. Other isomers weren't searched for, and may lie lower.", "energies": "Differences of single points on those structures, with all electrons and scalar relativity (X2C), in x2c-TZVPPall with diffuse s, p and d functions (on H, x2c-TZVPall with a diffuse s). Each electronic state is the lowest found in ωB97X-D3(BJ), and the other methods start from it. Open shells are unrestricted, and so is a singlet where that was found to lower it. The main method is ωB97M-V, whose VV10 term is added after convergence, and B2GP-PLYP is a double hybrid. Each species has the spin that is lowest in ωB97M-V, unless all three other functionals put another lower. PBE0, and r²SCAN more so, tend to spread a hole or an extra electron too widely, which makes such ions too stable. An anion counts only if it holds its electron, in ωB97M-V and at its own structure, since the energy of one that doesn't depends on the basis.", "CCSD(T)": "On BHandHLYP's determinant of the same state, in x2c-QZVPPall with diffuse s to f functions (on H, x2c-TZVPPall with diffuse s and p). The empty orbitals are cut to the natural ones with fillings over about 10⁻⁴, and MP2 adds the rest. The valence is correlated, with the outer core of groups 1 to 12 and the filled d shell of groups 13 and 14. It isn't extrapolated to a complete basis.", "shared_terms": "Every method's value includes the same spin–orbit shift, from two-component X2C with Boettger's screening, in a split-valence basis, with 30% exact and 70% non-collinear Slater exchange, whose spin part is scaled where a transition metal's spin would otherwise change. In tests that scaling itself lowered a state by up to 0.14 eV (2% of an ionisation energy), and which states had it isn't recorded. The shift can also miss much of a degenerate level's lowering, which matters most in small radicals of heavy metals. Adiabatic values and thresholds are for 0 K, with the same unscaled zero-point energies. Vertical ones have none. An affinity is positive where the anion lies below the neutral.", "neutrals_whose_search_was_refined_in_PBE0-D3(BJ)_in_dft": ["AsHMe2", "AsMe2", "CH3"]}, "checks_against_measurements": ["On 58 measured vertical ionisation energies of main-group molecules (all closed-shell, and mostly halides, hydrides and organics), ωB97M-V is off by a mean of 0.14 eV (1.3%), which passes the limit of 3% that was set beforehand, as do its trends. Its mean signed error is -0.7%, and its largest is 0.64 eV. Its differences between related molecules are 8% off, and 123 of the 123 that are clearly not zero have the right sign. The other methods' mean errors are PBE0-D3(BJ) 2.6% on 58, r²SCAN-D4 3.9% on 58, B2GP-PLYP-D3(BJ) 1.5% on 58, CCSD(T) 0.8% on 57.", "On 34 measured adiabatic ionisation energies of main-group molecules (mostly small hydrides, halides and alkyls, and none of Ga, In, Sn or Zn), ωB97M-V is off by a mean of 0.16 eV (1.6%), which passes the limit of 3% that was set beforehand, as do its trends. Its mean signed error is -1.5%, and its largest is 0.49 eV. Its differences between related molecules are 6% off, and 62 of the 63 that are clearly not zero have the right sign. The other methods' mean errors are PBE0-D3(BJ) 2.0% on 52, r²SCAN-D4 2.6% on 52, B2GP-PLYP-D3(BJ) 1.4% on 52, CCSD(T) 0.7% on 52. Cases that ωB97M-V was probably fitted to don't count for it.", "On 16 measured thresholds of dissociative ionisation (of halomethanes, three hydrides and three carbonyls), ωB97M-V is off by a mean of 0.25 eV (2.1%), which passes the limit of 3% that was set beforehand, as do its trends. It had no case like this one, so this counts as unchecked.", "Vertical affinities and the other thresholds have no check of their own."], "check_of_the_search": "120 of these molecules, of up to 25 atoms, were drawn at random and calculated again from other starts, with twice the search. Of 63 main-group ones, 59 kept their ionisation energies and adiabatic affinity within 0.05 eV (about 0.5% of an ionisation energy), and in 1 a value changed by over 0.2 eV or only one search found the ion. Of 57 with a transition metal, 54 kept their ionisation energies and adiabatic affinity within 0.05 eV (about 0.5% of an ionisation energy), and in none a value changed by over 0.2 eV or only one search found the ion.", "check_in_a_second_code": "Psi4 1.11 repeated ωB97M-V's single points for 56 small molecules drawn at random, from its own first guess and with no search for the electronic state. Of 99 adiabatic ionisation energies and affinities, 88 agree within 0.02 eV (about 0.2% of an ionisation energy, or 1% of an affinity), and 9 differ by over 0.1 eV. In 8 of those Psi4's total energies are the higher, as they would be if it stopped in a higher state. The median difference is 0.3 meV. ", "ionisation": {"vertical_ionisation_energy": {"eV": {"ωB97M-V": 9.03, "PBE0-D3(BJ)": 8.98, "r²SCAN-D4": 8.97, "B2GP-PLYP-D3(BJ)": 9.02, "CCSD(T)": 9.1}, "agreement": "They agree on its sign, and span 0.13 eV (1% of ωB97M-V's).", "of_which_eV": {"spin–orbit": 0.0}}, "adiabatic_ionisation_energy": {"eV": {"ωB97M-V": 8.39, "PBE0-D3(BJ)": 8.31, "r²SCAN-D4": 8.32, "B2GP-PLYP-D3(BJ)": 8.35, "CCSD(T)": 8.43}, "agreement": "They agree on its sign, and span 0.12 eV (1% of ωB97M-V's).", "of_which_eV": {"zero-point": -0.01, "spin–orbit": 0.0}}, "the_ion's_relaxation_from_the_neutral's_structure_in_ωB97M-V_eV": -0.64, "the_orbital_that_is_emptied_in_ωB97M-V": {"percent_on": {"As 4p": 64, "As 4s": 14, "C 2p": 12, "H 1s": 9}, "rms_radius_Å": 1.7, "without_that_electron_it_is_a": "doublet"}}, "attachment": {"notes": ["At the neutral's structure, AsHMe2⁻ isn't bound in these calculations, so no vertical affinity is given.", "No form of AsHMe2⁻ was found that holds its electron and lies less than 1 eV above AsHMe2, in ωB97X-D3(BJ) and without zero-point energy."]}, "breaking": {"a_threshold_is": "The least energy that an electron has to bring, for two parts at rest in their lowest forms. An ion can appear later than that, since no barrier or rate of breaking is calculated, and attachment happens only at the molecule's resonances, which aren't calculated either. A negative threshold means that the step gives out energy. To break a bond into neutrals or an ion pair, an electron usually has to excite the molecule first, which can take several eV more than the energy given. Only the breaks that are listed were calculated, and another, such as one within a ligand or the loss of H2 or HX, may need less.", "breaks": [{"parts": [{"species": "AsMe2", "name": "dimethylarsenic", "spins": {"AsMe2": "doublet", "AsMe2⁺": "singlet", "AsMe2⁻": "singlet"}, "in_ωB97M-V_eV": {"adiabatic ionisation energy": 7.77, "adiabatic electron affinity": 0.64}}, {"species": "H", "name": "hydrogen atom", "spins": {"H": "doublet", "H⁺": "singlet", "H⁻": "singlet"}, "in_ωB97M-V_eV": {"adiabatic ionisation energy": 13.45, "adiabatic electron affinity": 0.76}}], "thresholds": [{"bond dissociation energy at 0 K": "AsHMe2 → AsMe2 + H", "eV": {"ωB97M-V": 3.03, "PBE0-D3(BJ)": 2.95, "r²SCAN-D4": 2.97, "B2GP-PLYP-D3(BJ)": 2.97, "CCSD(T)": 3.06}, "agreement": "They agree on its sign, and span 0.11 eV (4% of ωB97M-V's).", "of_which_eV": {"zero-point": -0.26, "spin–orbit": 0.0}}, {"dissociative ionisation": "e⁻ + AsHMe2 → AsMe2⁺ + H + 2 e⁻", "eV": {"ωB97M-V": 10.8, "PBE0-D3(BJ)": 10.81, "r²SCAN-D4": 10.92, "B2GP-PLYP-D3(BJ)": 10.8, "CCSD(T)": 10.92}, "agreement": "They agree on its sign, and span 0.12 eV (1% of ωB97M-V's).", "of_which_eV": {"zero-point": -0.29, "spin–orbit": -0.01}, "dissociation_energy_of_AsHMe2⁺_into_these_in_ωB97M-V_eV": 2.41}, {"dissociative ionisation": "e⁻ + AsHMe2 → AsMe2 + H⁺ + 2 e⁻", "eV": {"ωB97M-V": 16.48, "PBE0-D3(BJ)": 16.59, "r²SCAN-D4": 16.57, "B2GP-PLYP-D3(BJ)": 16.54, "CCSD(T)": 16.66}, "agreement": "They agree on its sign, and span 0.18 eV (1% of ωB97M-V's).", "of_which_eV": {"zero-point": -0.26, "spin–orbit": 0.0}, "dissociation_energy_of_AsHMe2⁺_into_these_in_ωB97M-V_eV": 8.09}, {"dissociative attachment": "e⁻ + AsHMe2 → AsMe2⁻ + H", "eV": {"ωB97M-V": 2.39, "PBE0-D3(BJ)": 2.38, "r²SCAN-D4": 2.4, "B2GP-PLYP-D3(BJ)": 2.37, "CCSD(T)": 2.36}, "agreement": "They agree on its sign, and span 0.04 eV (2% of ωB97M-V's).", "of_which_eV": {"zero-point": -0.29, "spin–orbit": 0.0}}, {"dissociative attachment": "e⁻ + AsHMe2 → AsMe2 + H⁻", "eV": {"ωB97M-V": 2.27, "PBE0-D3(BJ)": 2.37, "r²SCAN-D4": 2.29, "B2GP-PLYP-D3(BJ)": 2.46, "CCSD(T)": 2.34}, "agreement": "They agree on its sign, and span 0.19 eV (8% of ωB97M-V's).", "of_which_eV": {"zero-point": -0.26, "spin–orbit": 0.0}}, {"ion pair": "e⁻ + AsHMe2 → AsMe2⁺ + H⁻ + e⁻", "eV": {"ωB97M-V": 10.03, "PBE0-D3(BJ)": 10.23, "r²SCAN-D4": 10.24, "B2GP-PLYP-D3(BJ)": 10.29, "CCSD(T)": 10.2}, "agreement": "They agree on its sign, and span 0.26 eV (3% of ωB97M-V's).", "of_which_eV": {"zero-point": -0.29, "spin–orbit": -0.01}}]}, {"parts": [{"species": "AsHMe", "name": "hydrido(methyl)arsenic", "spins": {"AsHMe": "doublet", "AsHMe⁺": "singlet", "AsHMe⁻": "singlet"}, "in_ωB97M-V_eV": {"adiabatic ionisation energy": 8.43, "adiabatic electron affinity": 0.88}}, {"species": "CH3", "name": "methyl radical", "spins": {"CH3": "doublet", "CH3⁺": "singlet", "CH3⁻": "singlet"}, "in_ωB97M-V_eV": {"adiabatic ionisation energy": 9.74, "adiabatic electron affinity": 0.05}}], "thresholds": [{"bond dissociation energy at 0 K": "AsHMe2 → AsHMe + CH3", "eV": {"ωB97M-V": 2.7, "PBE0-D3(BJ)": 2.66, "r²SCAN-D4": 2.48, "B2GP-PLYP-D3(BJ)": 2.63, "CCSD(T)": 2.68}, "agreement": "They agree on its sign, and span 0.22 eV (8% of ωB97M-V's).", "of_which_eV": {"zero-point": -0.25, "spin–orbit": 0.0}}, {"dissociative ionisation": "e⁻ + AsHMe2 → AsHMe⁺ + CH3 + 2 e⁻", "eV": {"ωB97M-V": 11.13, "PBE0-D3(BJ)": 11.21, "r²SCAN-D4": 11.16, "B2GP-PLYP-D3(BJ)": 11.12, "CCSD(T)": 11.18}, "agreement": "They agree on its sign, and span 0.09 eV (1% of ωB97M-V's).", "of_which_eV": {"zero-point": -0.28, "spin–orbit": -0.01}, "dissociation_energy_of_AsHMe2⁺_into_these_in_ωB97M-V_eV": 2.74}, {"dissociative ionisation": "e⁻ + AsHMe2 → AsHMe + CH3⁺ + 2 e⁻", "eV": {"ωB97M-V": 12.43, "PBE0-D3(BJ)": 12.65, "r²SCAN-D4": 12.63, "B2GP-PLYP-D3(BJ)": 12.41, "CCSD(T)": 12.49}, "agreement": "They agree on its sign, and span 0.24 eV (2% of ωB97M-V's).", "of_which_eV": {"zero-point": -0.21, "spin–orbit": 0.0}, "dissociation_energy_of_AsHMe2⁺_into_these_in_ωB97M-V_eV": 4.05}, {"dissociative attachment": "e⁻ + AsHMe2 → AsHMe⁻ + CH3", "eV": {"ωB97M-V": 1.82, "PBE0-D3(BJ)": 1.83, "r²SCAN-D4": 1.65, "B2GP-PLYP-D3(BJ)": 1.8, "CCSD(T)": 1.75}, "agreement": "They agree on its sign, and span 0.18 eV (10% of ωB97M-V's).", "of_which_eV": {"zero-point": -0.28, "spin–orbit": 0.0}}, {"dissociative attachment": "e⁻ + AsHMe2 → AsHMe + CH3⁻", "eV": {"ωB97M-V": 2.64, "PBE0-D3(BJ)": 2.73, "r²SCAN-D4": 2.61, "B2GP-PLYP-D3(BJ)": 2.68, "CCSD(T)": 2.63}, "agreement": "They agree on its sign, and span 0.12 eV (5% of ωB97M-V's).", "of_which_eV": {"zero-point": -0.29, "spin–orbit": 0.0}}, {"ion pair": "e⁻ + AsHMe2 → AsHMe⁺ + CH3⁻ + e⁻", "eV": {"ωB97M-V": 11.07, "PBE0-D3(BJ)": 11.29, "r²SCAN-D4": 11.29, "B2GP-PLYP-D3(BJ)": 11.17, "CCSD(T)": 11.13}, "agreement": "They agree on its sign, and span 0.22 eV (2% of ωB97M-V's).", "of_which_eV": {"zero-point": -0.31, "spin–orbit": -0.01}}]}], "notes": ["In ωB97M-V the lowest dissociative ionisation here is e⁻ + AsHMe2 → AsMe2⁺ + H + 2 e⁻, at 10.80 eV. It's the lowest in the other methods too.", "In ωB97M-V the lowest dissociative attachment here is e⁻ + AsHMe2 → AsHMe⁻ + CH3, at 1.82 eV. It's the lowest in the other methods too."]}, "structures": [{"species": "AsHMe2", "spin": "singlet", "in_ωB97X-D3(BJ)": {"parts": [{"part": "As", "count": 1, "Hirshfeld_charge_e": 0.13}, {"part": "H", "count": 1, "distances_Å": {"As–H": 1.521}, "Hirshfeld_charge_e": -0.03}, {"part": "Me", "count": 2, "distances_Å": {"As–C": 1.964}, "Hirshfeld_charge_e": -0.05}], "angles_degrees": {"C–As–C": [97], "C–As–H": [96]}, "zero_point_energy_eV": 2.251, "atoms_Å": "As 0.000 0.000 0.000; H 1.117 0.898 -0.510; C -0.990 1.423 0.922; H -0.444 1.725 1.817; H -1.141 2.292 0.280; H -1.961 1.030 1.228; C -1.035 0.010 -1.668; H -2.008 -0.447 -1.477; H -1.183 1.022 -2.046; H -0.518 -0.586 -2.421"}}, {"species": "AsHMe2⁺", "spin": "doublet", "⟨S²⟩_in_ωB97M-V": 0.75, "starts_relaxed": {"by the learned potential": 18, "by DFT": 2}, "in_ωB97X-D3(BJ)": {"parts": [{"part": "As", "count": 1, "Hirshfeld_charge_e": 0.56, "Hirshfeld_spin": 0.76}, {"part": "H", "count": 1, "distances_Å": {"As–H": 1.499}, "Hirshfeld_charge_e": 0.08, "Hirshfeld_spin": 0.04}, {"part": "Me", "count": 2, "distances_Å": {"As–C": 1.914}, "Hirshfeld_charge_e": 0.18, "Hirshfeld_spin": 0.1}], "angles_degrees": {"C–As–C": [114], "C–As–H": [111]}, "zero_point_energy_eV": 2.241, "atoms_Å": "As 0.000 0.000 0.000; H 1.363 0.539 -0.313; C -0.918 1.159 1.216; H -0.316 1.284 2.115; H -1.051 2.121 0.713; H -1.886 0.722 1.460; C -0.965 -0.365 -1.612; H -1.931 -0.799 -1.356; H -1.101 0.587 -2.134; H -0.386 -1.053 -2.228"}}], "run_times": ["ωB97X-D3(BJ) relaxations of a neutral species, with its vibrations, and its single points in four functionals and with spin–orbit coupling, and its ions at that structure, its Hartree–Fock orbitals and its dipole in small fields, in PySCF, 5 runs (1 to 10 atoms): 6 to 388 s each on 4 vCPUs (AMD EPYC).", "CCSD(T) in a quadruple-zeta basis, in PySCF, 14 runs (1 to 10 atoms): 4 to 266 s each on 4 vCPUs (AMD EPYC, Intel Xeon).", "search over the ions' shapes, conformers and spins, with the learned potential OrbMol-v2, 4 runs (4 to 10 atoms): 23 to 25 s each on 4 vCPUs (AMD EPYC, Intel Xeon).", "ωB97X-D3(BJ) relaxations of a cation, with its vibrations, and its single points in four functionals and with spin–orbit coupling, in PySCF, 5 runs (1 to 10 atoms): 4 to 327 s each on 4 vCPUs (AMD EPYC).", "ωB97X-D3(BJ) relaxations of an anion, in PySCF (10 atoms): 105 s on 4 vCPUs (AMD EPYC).", "ωB97X-D3(BJ) relaxations of an anion, with its vibrations, and its single points in four functionals and with spin–orbit coupling, in PySCF, 4 runs (1 to 9 atoms): 4 to 315 s each on 4 vCPUs (AMD EPYC).", "search over shapes, conformers and spins, with the learned potential OrbMol-v2 (6 atoms): 14 s on 4 vCPUs (AMD EPYC)."]}